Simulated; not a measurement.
{"formula": "Tl2ScNpS4", "space_group": "P2/m", "property": "band gap", "method": {"name": "HSE06, without phonons or spin–orbit coupling", "program": "dft", "known_error": "We have no test on such magnets, and in our tests on four magnetic dioxides of actinides HSE06 missed the measured gap by 0.3 eV on average."}, "notes": ["Whether the gap is direct is judged in the zone of the magnetic cell, which is twice as large as the crystal's primitive cell and folds its bands.", "Spin–orbit coupling, which is left out, may narrow this gap.", "In our tests on 202 insulators with thallium, it took 0.15 eV off the gap in the median, and up to 1.0.", "HSE06 with spin–orbit coupling isn't set up here for magnets.", "The remaining notes are on the crystal's structure and ground state.", "A partly filled 5f shell has several states in r²SCAN, and a calculation can end in one that is up to 0.1 eV per atom above the lowest, with another gap and another ranking of the magnetic orders.", "The ground state's moments on neptunium are the spins alone, without the orbital moments that spin–orbit coupling brings. The real moments on neptunium, and their order, may be quite different, or they may vanish.", "r²SCAN puts the filled 5f levels of neptunium too high and the empty ones too low, so the real gap may be much wider than r²SCAN's.", "The ground state's two gaps alone don't show whether spin–orbit coupling has inverted the bands.", "r²SCAN+rVV10 can choose the wrong magnetic order, or give one to a crystal that really has none."], "caution": "The crystal's structure or ground state is in some doubt; see the notes after the results.", "values": {"band_gap_eV": 1.02, "gap_type": "indirect", "least_direct_gap_eV": 1.38, "band_gap_with_spin_orbit_eV": null}, "structure": {"cell": {"a": 6.836, "b": 3.94, "c": 7.749, "beta": 106.95}, "sites": [["Tl", "1a", 0, 0, 0], ["Tl", "1e", 0.5, 0.5, 0], ["Sc", "1f", 0, 0.5, 0.5], ["Np", "1g", 0.5, 0, 0.5], ["S", "2m", 0.2153, 0, 0.6926], ["S", "2n", 0.249, 0.5, 0.3005]], "relaxed_in": "r²SCAN+rVV10", "starting_structure": "a calculated one from the Alexandria database"}, "ground_state": {"method": "r²SCAN+rVV10", "program": "dft", "energy_above_hull_meV_per_atom": 25, "band_gap_eV": 0.4, "band_gap_with_spin_orbit_eV": 0.21, "magnetic_order": "antiferromagnetic", "kind_of_order_is_decided_in_this_method": false}, "notes_on_the_results": {"notes": ["The remaining notes are on the crystal's structure and ground state.", "A run with spin–orbit coupling can settle in several states, so it was started both afresh and from the saved density of a run without the coupling. The start from the density gives the values with the coupling, since it ended 159 meV per Np atom below the fresh start, which had no gap, or one under 0.05 eV. These starts can't rule out a still lower state. Each run that read the density was on the DFT code, and its time includes a repeat of the run that saved it.", "The magnetic order is undecided, since the states that were compared may fill their orbitals differently."]}, "run_times": {"this_property": ["HSE06 single point with band energies (16 atoms, 30 k-points, bands at 7 k-points, spin-polarised): 26 min on 16 vCPUs (Intel Xeon).", "HSE06 single point with band energies (16 atoms, 30 k-points, bands at 7 k-points, spin-polarised): 12 min on 32 vCPUs (Intel Xeon).", "PBEsol+U single point, 2 runs (16 atoms, 8 k-points, spin-polarised): 17 s to 2.4 min each on 4 vCPUs (Intel Xeon).", "PBEsol+U search for the lowest filling of the orbitals (16 atoms, 8 k-points, spin-polarised, light settings): 2.4 min on 4 vCPUs (Intel Xeon).", "Together these used 14 vCPU-hours."]}}